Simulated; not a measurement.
{"formula": "La2MgPt2Zn3", "space_group": "Cm", "property": "optical response and colour of a metal", "method": {"name": "r²SCAN", "program": "dft", "known_error": "In our tests on 21 metals, its reflectance near 633 nm missed the measured one by 4 percentage points in the median, but by 19 to 28 in copper, TiN and AuAl₂, and in an earlier test by 38 in VN."}, "notes": ["The spectrum is that of independent particles, without local fields or spin–orbit coupling. The free electrons' damping isn't calculated, but taken as 0.1 eV. The transitions between bands are smeared by 0.1 eV, and their lifetimes, which would smooth peaks and dips, are left out.", "A reflectance is a flat surface's at normal incidence, and the colour is that of its mirror reflection in daylight. They and ε are means over polarisations. The film is free-standing and has that mean ε, and the sunlight is AM1.5G. The sphere is far smaller than the wavelength, and a value for a range is a mean over photon energy. The dip is the lowest clear local minimum from 390 to 750 nm, and its place is only rough.", "r²SCAN misplaces the f levels of La, so the transitions from or to them are unreliable.", "The lowest plasmon is taken as the first energy at which ε₁ rises through zero with an ε₂ under 2, or under 5 if that zero is sharp. The strongest peak of energy loss can lie far higher. Over 8 eV ε₁ often grazes zero, so the plasmon can be many eV wide, and another zero could have counted. Its energy hasn't been tested against measurement."], "structure": {"cell": {"a": 10.156, "b": 4.228, "c": 7.792, "beta": 90.8}, "sites": [["La", "2a", 0, 0, 0], ["La", "2a", 0.1301, 0, 0.522], ["Mg", "2a", 0.4068, 0, 0.3138], ["Pt", "2a", 0.2821, 0, 0.004], ["Pt", "2a", 0.8451, 0, 0.5169], ["Zn", "2a", 0.414, 0, 0.7075], ["Zn", "2a", 0.7148, 0, 0.2086], ["Zn", "2a", 0.7163, 0, 0.817]], "relaxed_in": "r²SCAN", "starting_structure": "a calculated one from the Open Quantum Materials Database"}, "values": {"unscreened_plasma_energy_of_free_electrons_eV": 3.5, "least_unscreened_plasma_energy_over_polarisations_eV": 2.56, "polarisation_of_plasmon_and_onset": "in the direction in which the crystal conducts best", "lowest_plasmon_eV": 12.57, "interband_onset_eV": null, "reflectance_percent": {"450 nm": 55, "550 nm": 54, "633 nm": 53, "650 nm": 53}, "permittivity_at_633_nm": {"ε1": 1.8, "ε2": 21}, "dip_in_reflectance": {"wavelength_nm": 740, "reflectance_percent": 51}, "interband_ε2": {"0.5 eV": 67, "0.75 eV": 39, "1 eV": 29, "1.25 eV": 22, "1.5 eV": 20, "2 eV": 21, "3 eV": 12, "5 eV": 6.3}, "colour_CIELAB": {"L*": 79, "a*": 0, "b*": 0, "C*": 1}, "sunlight_absorbed_by_an_opaque_piece_percent": 42, "daylight_through_a_10_nm_film_percent": 23, "width_of_hyperbolic_range_eV": 0.0, "absorption_of_a_small_sphere_in_water_um2_per_um3": {"400 to 700 nm": 16, "700 to 1350 nm": 6.2}, "mean_interband_ε2_from_800_to_2500_nm": 32}, "ground_state": {"method": "r²SCAN", "program": "dft", "energy_above_hull_meV_per_atom": 24, "magnetic_order": "none"}, "notes_on_the_results": {"notes": ["The free electrons' plasma energy is 3.50 eV (4.5 along b, 3.2 at 4° from c and 2.6 nearly perpendicular to the bc plane). The plasmon is given for light polarised in the direction in which the crystal conducts best. That polarisation's ε₁ first rises through zero at 7.62 eV, but with an ε₂ of 3.0 that is too damped to count as a plasmon. With such a loss a zero counts only if its width is under a fifth of its energy, and this one's width is 1.62 eV. The lowest zero that is sharp, or has little loss, is the plasmon at 12.57 eV.", "For light polarised in the direction in which the crystal conducts best, the ε₂ of the transitions between bands is already over 1 at 0.3 eV, the lowest energy that is looked at, so no onset is given. A clear window, in which it stays under 1 just above the plasmon, is looked for only where the plasmon lies under 5 eV.", "At 633 nm, by axis, ε is −0.66 + 22i along b, 1.1 + 16i nearly perpendicular to the ab plane and 4.8 + 26i at 6° from a. Depending on the polarisation, the reflectance runs from 48 to 56%, a contrast of 8 points.", "The absorption of a small sphere of it in water has no strong, clear peak between 0.5 and 5 eV, but rises to 79 μm² per μm³ by 5 eV. The sphere's plasmon needs ε₁ near −3.5 and a small ε₂.", "From 0.94 eV to 2.61 eV, ε₁ is negative for one polarisation and positive for another, and that is the widest of several such stretches. But to count as hyperbolic it has to be larger in size than ε₂ in both, and no such range is 0.05 eV wide. Within that stretch it comes nearest at 1.44 eV, where ε is −4.8 + 18i nearly perpendicular to the ab plane and 5.6 + 22i at 9° from a."]}, "run_times": {"this_property": ["r²SCAN single point with independent-particle optics (8 atoms, 360 k-points, 136 bands, k·p interpolation between the k-points): 2.5 min on 4 vCPUs (AMD EPYC)."]}}